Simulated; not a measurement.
{"title": "Solution and diffusion of N in amorphous Ta₂N", "host": "amorphous Ta₂N", "guest": "N", "method": "Plane-wave PAW DFT in VASP 6.6.1, as means over periodic cells of 100 to 120 atoms that learned potentials quenched. The learned potential PET-MAD-S 1.6 mapped the guest's sites and hops. r²SCAN chose among them, and relaxed the lowest site and the highest saddle. PBEsol and RPBE are single points on those structures, scaled to their own volumes of the host, and may themselves prefer others. The searches, relaxations and vibrations used 400 eV, the k-point (¼, ¼, ¼), Gaussian smearing of 0.15 eV and, for most elements, cheaper PAW files. The final single points used 500 eV, a shifted 2×2×2 mesh and smearing of 0.1 eV, extrapolated to none, with the files N_GW_new, Ta_pv. Atoms were moved without spin. r²SCAN's final run was repeated from starting moments for the glass alone, and for another structure if that or a rough test of its own gained over 0.01 eV. The lower counts, and the other methods have no spin. r²SCAN favours moments, so a few μB in a cell needn't mean that the real glass is magnetic. The potential's own forces on the glass alone were subtracted from it, and we added weak springs against the glass's rearrangements, which it puts too low. Sites and tops were ranked by DFT's single points, less the potential's estimate of their further relaxation, and it also chose the steps of DFT's relaxations. The highest saddle was converged on DFT's forces, has a negative curvature along its mode, and was relaxed to both sides. The energies of the other sites and tops are r²SCAN's single points at structures that the potential relaxed, and so are too high, and can lie over the converged saddle. The chain's neighbours and jumps are all the potential's, and its sample of places is spread evenly over the potential's ranking.", "lab_check": "This sort of case hasn't been checked against measurements. For H in metallic glasses, the same calculation mostly gave barriers that were too high, by 30 to 80%, and too low a D.", "known_errors": "Six cells with H, O or F were repeated in r²SCAN in four ways: on a 3×3×3 mesh, at 600 eV with more exact PAW files, relaxed on the final settings, and in a second program (our DFT code). The activation energy of diffusion moved by at most 0.08 eV or 6%, and the solution energy by at most 0.03 eV or 14% for H, and 0.11 eV or 3% for O and F. The search can err by more. A harder map, from another seed, changed neither energy in three cells with H. In six with O or F it left the solution energy alone, and changed the activation energy by −7 to +3%, or once by −13% through a fall of the glass's own. In three with Cl it moved the solution energy by −0.9 to +0.2 eV (up to 70%), and the activation energy by −8 to +39%. Relaxing four more sites in DFT gave a lower total energy in 2 of 12 cells with O or F, by 8 and 24% of the activation energy, perhaps through falls of the glass's own. No other guest had these tests. They came before a further search, with the guest in each host atom's place, which a cell names if it had it. Between the cells of one glass, the activation energy of diffusion has a standard deviation of about 15%. The solution energy's is 0.06 eV for H in alloys and 0.2 eV in nitrides and carbides (of a typical 0.4 eV), 0.2 to 0.3 eV for N, O and F (about 10%), 0.3 to 0.4 eV for B, C and Cl (35 to 50%), and 0.2, 0.45 and 0.7 eV for He, S and Ar (about 20%). Br's is 0.7 eV, as large as its typical value. A smaller difference between two hosts may be chance.", "the_host": {"cells": "3 periodic cells with no surface, chosen from four or five for a low energy and no strong Bragg peak, though so small a cell can be partly ordered or demixed. Learned potentials quenched them from the melt (NEP89, under 1 GPa, at about 600 K/ps; PET-MAD-S 1.6 at about 3000 K/ps), with springs to keep hot anions from pairing. The learned PET-MAD-S 1.6 annealed each briefly and kept whichever of 460 or more local disturbances, swaps of unlike atoms among them, lowered it, and r²SCAN relaxed it to about zero stress, in our DFT code, which also gave its density and modulus. Such a glass can still settle further, and a deposited film can be more porous, less pure or crystalline.", "atoms_in_a_cell": {"N": 36, "Ta": 72}, "density_g_cm3": 14.87, "rough_bulk_modulus_GPa": 240.0}, "definitions": "The guest is one added, neutral atom in a cell of fixed size. No atom is taken out, so a slow reaction with the film could end lower. Its solution energy is that of the lowest site found, over the glass and one atom's share of N₂ gas, in the same method. The activation energy of permeation is that of the highest saddle on the lowest chain of hops found that repeats without end, in whichever direction is easiest, from the same zero, and can be negative. That of diffusion is the difference of the two. Both are for a dilute guest that has found the lowest site, with no pores, surfaces or other guests, and none of the three includes vibrations. A chain restores the glass once in each period, so any easier way that leaves it changed, as by trading places with its atoms, is missed. Sites at which the potential shows that the glass has had a fall of its own aren't used. Where DFT still finds that the glass's moves at the site or the saddle lower it without the guest, that energy counts from the lower glass. The guest's own damage can hide such a fall, and none is taken out of the total energies of the chain and the other places. Vibrations are the guest's own, harmonic, with the host held, and at the saddle the two highest count. All three can be real there, since the unstable mode also moves the host. A zero-point term is to be added to its energy. D can be off by several orders of magnitude, and by most when cold. It's the chain's mean squared jump times the quantum harmonic rate from the lowest site over the highest saddle, with no tunnelling, no other sites filled and no other saddles. Its mean over the cells is geometric. A partial volume comes from the rise in pressure and the host's rough bulk modulus, and so does the estimated change at a relaxed volume, which isn't included in any value. Neighbours are at most 15% farther than the nearest atom, or 28% once each distance is divided by the sum of the two covalent radii. atoms_near gives the x, y and z from the guest, in Å, of the atoms within 3.4 Å. Charges are Bader's.", "means_over_the_cells": {"solution_energy_eV": {"r²SCAN": -2.45, "PBEsol": -2.49, "RPBE": -1.76}, "activation_energy_of_permeation_eV": {"r²SCAN": -0.29, "PBEsol": -0.38, "RPBE": 0.12}, "activation_energy_of_diffusion_eV": {"r²SCAN": 2.16, "PBEsol": 2.11, "RPBE": 1.88}, "zero-point_terms_eV": {"r²SCAN": {"solution_energy": 0.03, "activation_energy_of_permeation": 0.0, "activation_energy_of_diffusion": -0.03}}, "log10_of_D_in_m²_per_s": {"25 °C": {"r²SCAN": -42.7, "PBEsol": -42.0, "RPBE": -38.0, "spread": 4.7}, "100 °C": {"r²SCAN": -35.4, "PBEsol": -34.9, "RPBE": -31.7, "spread": 3.7}, "400 °C": {"r²SCAN": -22.5, "PBEsol": -22.2, "RPBE": -20.4, "spread": 2.1}}, "log10_of_the_ideal_gas's_pressure_in_bar_that_half_fills_the_lowest_site": {"25 °C": {"r²SCAN": -73.5, "PBEsol": -75.0, "RPBE": -50.3, "spread": 24.7}, "100 °C": {"r²SCAN": -56.9, "PBEsol": -58.1, "RPBE": -38.3, "spread": 19.7}, "400 °C": {"r²SCAN": -27.4, "PBEsol": -28.1, "RPBE": -17.2, "spread": 10.9}}}, "methods_agree_on_the_sign_of": {"solution_energy": true, "activation_energy_of_permeation": false}, "methods'_spread_as_a_%_of_the_activation_energy_of_diffusion": 13, "by_cell": {"cell 1": {"search": "On the potential, 220 starts, 100 shakes of the lower sites and 292 rough paths gave sites at 144 places over 1 Å apart, and 41 saddles. No saddles were found to join 5 of the paths that were refined, which count by their highest points.", "solution_energy_eV": {"r²SCAN": -2.32, "PBEsol": -2.4, "RPBE": -1.7}, "activation_energy_of_permeation_eV": {"r²SCAN": -0.4, "PBEsol": -0.42, "RPBE": 0.06}, "activation_energy_of_diffusion_eV": {"r²SCAN": 1.92, "PBEsol": 1.98, "RPBE": 1.76}, "r²SCAN": {"lowest_site": {"neighbours_Å": "Ta 2.08, Ta 2.09, Ta 2.10, Ta 2.18, Ta 2.28", "charge_e": -1.67, "cell's_moment_μB": {"with_the_guest": 0.0, "glass_alone": 0.0}, "wavenumbers_per_cm": "486, 565, 646", "partial_volume_Å³": 5.1, "estimated_change_at_a_relaxed_volume_eV": -0.04, "host's_largest_move_Å": "Ta 0.28", "without_the_guest": "the glass relaxes back", "atoms_near": "Ta 1.20 1.66 -0.35; Ta -2.04 0.43 0.15; Ta 0.20 -2.08 0.13; Ta -0.32 -0.19 -2.15; Ta -0.23 -0.14 2.27; N 1.45 -1.48 1.72; N 1.99 0.48 -1.83; N 0.73 -2.13 -1.83; N -1.87 1.48 1.97"}, "highest_saddle": {"neighbours_Å": "Ta 1.98, Ta 2.01, Ta 2.01, Ta 2.02", "charge_e": -1.61, "cell's_moment_μB": {"with_the_guest": 0.0, "glass_alone": 0.0}, "wavenumbers_per_cm": "491, 540, 700", "partial_volume_Å³": 10.1, "estimated_change_at_a_relaxed_volume_eV": -0.1, "host's_largest_move_Å": "Ta 0.26", "without_the_guest": "the glass relaxes back", "atoms_near": "Ta 0.74 0.87 1.62; Ta -1.53 -1.26 0.33; Ta -0.66 1.66 -0.92; Ta 1.35 -1.24 -0.84; N 2.55 -0.52 0.71; N 0.50 -2.69 0.22; N -0.88 2.36 1.12; Ta -1.69 -0.95 -2.47; Ta -2.32 1.05 2.13"}, "total_energies_over_the_lowest_site's_on_the_searches'_settings_eV": {"an_even_sample_of_the_places": [["6 Ta", 0.44], ["6 Ta", 1.01], ["5 Ta", 0.84], ["5 Ta", 1.31], ["5 Ta", 1.55], ["6 Ta", 1.95], ["6 Ta", 2.76], ["4 Ta", 3.92], ["1 N, 4 Ta", 4.71], ["1 N, 3 Ta", 4.67]], "one_period_of_the_chain": [{"from": "5 Ta", "site_eV": 1.25, "jump_Å": 2.4, "through": "4 Ta", "converged_saddle_eV": 2.01}, {"from": "5 Ta", "site_eV": 0.84, "jump_Å": 1.9, "through": "4 Ta", "top_eV": 1.75}, {"from": "5 Ta", "site_eV": 0.12, "jump_Å": 2.1, "through": "4 Ta", "top_eV": 1.81}, {"from": "6 Ta", "site_eV": 0.93, "jump_Å": 2.9, "through": "4 Ta", "top_eV": 2.17}, {"from": "5 Ta", "site_eV": 0.59, "jump_Å": 2.0, "through": "4 Ta", "top_eV": 1.6}, {"from": "5 Ta", "site_eV": 1.23, "jump_Å": 1.8, "through": "3 Ta", "top_eV": 2.1}, {"from": "5 Ta", "site_eV": 1.5, "jump_Å": 1.1, "through": "5 Ta", "converged_saddle_eV": 1.83}, {"from": "5 Ta", "site_eV": 2.26, "jump_Å": 0.7, "saddle": "none in DFT"}, {"from": "6 Ta", "site_eV": 1.95, "jump_Å": 1.3, "saddle": "none on the potential"}, {"from": "5 Ta", "site_eV": 0.46, "jump_Å": 1.6, "through": "4 Ta", "top_eV": 1.16}, {"from": "5 Ta", "site_eV": 1.06, "jump_Å": 1.7, "through": "4 Ta", "top_eV": 1.85}, {"from": "5 Ta", "site_eV": 0.44, "jump_Å": 1.7, "through": "4 Ta", "top_eV": 1.82}, {"from": "5 Ta", "site_eV": 1.16, "jump_Å": 0.2, "through": "5 Ta", "top_eV": 1.47}, {"from": "5 Ta", "site_eV": 1.02, "jump_Å": 2.2, "through": "5 Ta", "rough_path's_top_eV": 1.68}, {"from": "5 Ta", "site_eV": 1.29, "jump_Å": 0.3, "through": "5 Ta", "top_eV": 1.3}]}}}, "cell 2": {"search": "On the potential, 220 starts, 100 shakes of the lower sites and 259 rough paths gave sites at 143 places over 1 Å apart, and 56 saddles. No saddles were found to join 6 of the paths that were refined, which count by their highest points. Of its 185 minima, 2 weren't used, as the glass there had made a move that, on the potential, also lowers it without the guest.", "solution_energy_eV": {"r²SCAN": -2.36, "PBEsol": -2.34, "RPBE": -1.64}, "activation_energy_of_permeation_eV": {"r²SCAN": 0.04, "PBEsol": -0.13, "RPBE": 0.45}, "activation_energy_of_diffusion_eV": {"r²SCAN": 2.4, "PBEsol": 2.21, "RPBE": 2.09}, "r²SCAN": {"lowest_site": {"neighbours_Å": "Ta 2.14, Ta 2.14, Ta 2.15, Ta 2.19, Ta 2.20, Ta 2.48", "charge_e": -1.7, "cell's_moment_μB": {"with_the_guest": 0.0, "glass_alone": 0.0}, "wavenumbers_per_cm": "477, 575, 584", "partial_volume_Å³": 3.2, "estimated_change_at_a_relaxed_volume_eV": -0.02, "host's_largest_move_Å": "N 0.22", "without_the_guest": "the glass relaxes back", "atoms_near": "Ta 0.65 -1.72 1.08; Ta -1.89 -1.00 -0.16; Ta -0.38 1.19 1.75; Ta 0.65 -0.98 -1.85; Ta 1.75 1.26 -0.42; Ta -1.19 1.94 -0.98; N -1.74 0.18 -1.95; N 0.70 1.19 -2.30; N 2.62 -0.01 1.13; N 0.01 -0.65 2.84"}, "highest_saddle": {"neighbours_Å": "Ta 1.99, Ta 2.13, Ta 2.17", "charge_e": -1.48, "cell's_moment_μB": {"with_the_guest": 0.0, "glass_alone": 0.0}, "wavenumbers_per_cm": "292i, 501, 694", "partial_volume_Å³": 6.1, "estimated_change_at_a_relaxed_volume_eV": -0.05, "host's_largest_move_Å": "N 0.52", "without_the_guest": "the glass relaxes back", "atoms_near": "Ta -1.25 0.77 -1.34; Ta 0.11 -0.02 2.13; Ta 1.46 -0.69 -1.44; N 2.10 -0.98 0.71; N -1.59 1.06 1.62; Ta 0.53 -2.43 0.70; Ta -0.25 2.52 0.66; N -0.40 -0.47 -2.76; Ta 1.69 2.18 -1.22; Ta -1.18 -2.23 -1.66; Ta -2.38 -1.90 0.58; Ta 2.92 0.89 1.08"}, "total_energies_over_the_lowest_site's_on_the_searches'_settings_eV": {"an_even_sample_of_the_places": [["5 Ta", 0.79], ["5 Ta", 1.23], ["4 Ta", 1.49], ["5 Ta", 2.05], ["1 N, 5 Ta", 2.07], ["4 Ta", 2.7], ["6 Ta", 2.45], ["1 N, 3 Ta", 3.86], ["1 N, 5 Ta", 4.25], ["1 N, 4 Ta", 5.66]], "one_period_of_the_chain": [{"from": "6 Ta", "site_eV": 0.86, "jump_Å": 2.2, "through": "3 Ta", "converged_saddle_eV": 2.44}, {"from": "6 Ta", "site_eV": 0.92, "jump_Å": 1.0, "through": "4 Ta", "top_eV": 1.87}, {"from": "5 Ta", "site_eV": 2.0, "jump_Å": 2.7, "through": "5 Ta", "converged_saddle_eV": 2.18}, {"from": "5 Ta", "site_eV": 1.78, "jump_Å": 2.1, "through": "3 Ta", "top_eV": 2.64}, {"from": "5 Ta", "site_eV": 1.19, "jump_Å": 2.0, "through": "6 Ta", "top_eV": 2.12}, {"from": "5 Ta", "site_eV": 0.89, "jump_Å": 1.5, "through": "4 Ta", "top_eV": 1.78}, {"from": "5 Ta", "site_eV": 1.47, "jump_Å": 0.9, "through": "4 Ta", "top_eV": 1.73}, {"from": "5 Ta", "site_eV": 1.48, "jump_Å": 1.1, "through": "5 Ta", "top_eV": 1.77}, {"from": "5 Ta", "site_eV": 1.84, "jump_Å": 2.2, "through": "4 Ta", "top_eV": 2.34}, {"from": "7 Ta", "site_eV": 0.7, "jump_Å": 1.4, "through": "4 Ta", "top_eV": 1.07}, {"from": "5 Ta", "site_eV": 0.79, "jump_Å": 3.6, "through": "4 Ta", "rough_path's_top_eV": 2.09}, {"from": "6 Ta", "site_eV": 0.51, "jump_Å": 1.4, "through": "5 Ta", "top_eV": 2.0}, {"from": "5 Ta", "site_eV": 2.05, "jump_Å": 2.1, "through": "4 Ta", "rough_path's_top_eV": 2.45}, {"from": "4 Ta", "site_eV": 2.23, "jump_Å": 1.6, "through": "3 Ta", "top_eV": 2.31}]}}}, "cell 3": {"search": "On the potential, 220 starts, 100 shakes of the lower sites and 543 rough paths gave sites at 146 places over 1 Å apart, and 71 saddles. No saddles were found to join 5 of the paths that were refined, which count by their highest points. Of its 201 minima, 5 weren't used, as the glass there had made a move that, on the potential, also lowers it without the guest.", "solution_energy_eV": {"r²SCAN": -2.67, "PBEsol": -2.74, "RPBE": -1.95}, "activation_energy_of_permeation_eV": {"r²SCAN": -0.52, "PBEsol": -0.59, "RPBE": -0.16}, "activation_energy_of_diffusion_eV": {"r²SCAN": 2.15, "PBEsol": 2.15, "RPBE": 1.79}, "r²SCAN": {"lowest_site": {"neighbours_Å": "Ta 2.10, Ta 2.11, Ta 2.15, Ta 2.17, Ta 2.20, Ta 2.22", "charge_e": -1.76, "cell's_moment_μB": {"with_the_guest": 0.0, "glass_alone": 0.0}, "wavenumbers_per_cm": "557, 575, 680", "partial_volume_Å³": 2.7, "estimated_change_at_a_relaxed_volume_eV": -0.02, "host's_largest_move_Å": "Ta 0.32", "without_the_guest": "the glass relaxes back", "atoms_near": "Ta 2.05 0.45 -0.18; Ta -1.91 -0.81 -0.40; Ta 0.33 -1.89 0.97; Ta 0.32 -0.64 -2.05; Ta 0.11 1.00 1.95; Ta -0.83 1.99 -0.51; N 1.28 2.43 0.06; N 2.43 -1.42 0.81"}, "highest_saddle": {"neighbours_Å": "Ta 2.00, Ta 2.03, Ta 2.18, Ta 2.22, Ta 2.54", "charge_e": -1.64, "cell's_moment_μB": {"with_the_guest": 0.0, "glass_alone": 0.0}, "wavenumbers_per_cm": "93, 504, 753", "partial_volume_Å³": 11.1, "estimated_change_at_a_relaxed_volume_eV": -0.11, "host's_largest_move_Å": "Ta 0.74", "without_the_guest": "the glass relaxes to another state, at +0.06 eV on the searches' settings", "atoms_near": "Ta -0.81 -1.66 -0.78; Ta 0.46 1.86 0.68; Ta -1.94 0.99 -0.09; Ta 1.49 -1.05 1.26; Ta 0.94 0.85 -2.21; N 1.04 -2.54 -0.25; N -2.45 -0.36 -1.54; N 2.33 0.85 1.81; Ta 2.38 -1.46 -1.49; Ta -2.01 -1.48 2.06; N -0.58 -0.12 -3.33"}, "total_energies_over_the_lowest_site's_on_the_searches'_settings_eV": {"an_even_sample_of_the_places": [["6 Ta", 0.77], ["6 Ta", 1.15], ["6 Ta", 1.32], ["5 Ta", 1.78], ["5 Ta", 2.0], ["6 Ta", 2.45], ["6 Ta", 2.77], ["1 N, 4 Ta", 4.24], ["1 N, 3 Ta", 5.22], ["1 N, 5 Ta", 5.74]], "one_period_of_the_chain": [{"from": "5 Ta", "site_eV": 1.64, "jump_Å": 1.4, "through": "4 Ta", "converged_saddle_eV": 2.13}, {"from": "5 Ta", "site_eV": 2.86, "jump_Å": 1.1, "saddle": "none in DFT"}, {"from": "6 Ta", "site_eV": 1.71, "jump_Å": 0.0, "through": "6 Ta", "top_eV": 1.49}, {"from": "6 Ta", "site_eV": 1.16, "jump_Å": 1.5, "through": "5 Ta", "top_eV": 2.3}, {"from": "6 Ta", "site_eV": 1.65, "jump_Å": 0.0, "saddle": "none on the potential"}, {"from": "6 Ta", "site_eV": 1.58, "jump_Å": 2.1, "through": "5 Ta", "top_eV": 2.17}, {"from": "6 Ta", "site_eV": 0.94, "jump_Å": 1.7, "through": "5 Ta", "top_eV": 2.02}, {"from": "6 Ta", "site_eV": 0.78, "jump_Å": 1.4, "through": "4 Ta", "top_eV": 1.73}, {"from": "5 Ta", "site_eV": 0.56, "jump_Å": 2.4, "through": "5 Ta", "top_eV": 1.6}, {"from": "6 Ta", "site_eV": 0.69, "jump_Å": 1.2, "through": "4 Ta", "top_eV": 1.93}, {"from": "5 Ta", "site_eV": 1.81, "jump_Å": 1.2, "through": "4 Ta", "top_eV": 1.95}, {"from": "5 Ta", "site_eV": 0.76, "jump_Å": 1.6, "through": "4 Ta", "top_eV": 2.23}, {"from": "4 Ta", "site_eV": 1.39, "jump_Å": 1.3, "through": "4 Ta", "top_eV": 1.77}, {"from": "5 Ta", "site_eV": 1.21, "jump_Å": 0.4, "through": "5 Ta", "top_eV": 1.58}, {"from": "5 Ta", "site_eV": 1.54, "jump_Å": 1.5, "through": "4 Ta", "top_eV": 2.0}, {"from": "4 Ta", "site_eV": 1.05, "jump_Å": 2.3, "through": "4 Ta", "converged_saddle_eV": 1.36}, {"from": "5 Ta", "site_eV": 1.15, "jump_Å": 0.0, "through": "5 Ta", "top_eV": 1.39}]}}}}, "doubts": ["The chain is one on which the added N atom itself travels. Trading places with the host's own N wasn't searched, and may be easier."], "run_times": ["r²SCAN relaxation of the glass alone, in VASP, 3 runs (108 atoms): 477 to 573 s each on 16 vCPUs (AMD EPYC).", "a map of the guest's sites and hops on the learned potential PET-MAD-S 1.6, 3 runs (109 atoms): 2,498 to 6,286 s each on 32 vCPUs (AMD EPYC, Intel Xeon).", "r²SCAN single points, relaxations and vibrations at the guest's sites, in VASP, 3 runs (109 atoms): 1,658 to 2,013 s each on 32 vCPUs (AMD EPYC, Intel Xeon).", "final r²SCAN single point without spin, in VASP, 9 runs (108 to 109 atoms): 693 to 1,386 s each on 32 vCPUs (AMD EPYC, Intel Xeon).", "final r²SCAN single point with spin, in VASP, 3 runs (108 atoms): 1,871 to 2,558 s each on 32 vCPUs (AMD EPYC).", "r²SCAN single points with and without spin, in VASP, 6 runs (109 atoms): 408 to 701 s each on 16 vCPUs (AMD EPYC, Intel Xeon).", "final PBEsol single point without spin, in VASP, 9 runs (108 to 109 atoms): 414 to 561 s each on 32 vCPUs (AMD EPYC, Intel Xeon).", "final RPBE single point without spin, in VASP, 9 runs (108 to 109 atoms): 394 to 1,071 s each on 32 vCPUs (AMD EPYC, Intel Xeon).", "r²SCAN relaxation of the glass with its guest taken out, in VASP, 7 runs (108 atoms): 557 to 1,765 s each on 16 vCPUs (AMD EPYC, Intel Xeon).", "r²SCAN single points, saddles and vibrations along the guest's chains of hops, in VASP, 3 runs (109 atoms): 7,952 to 12,944 s each on 32 vCPUs (AMD EPYC).", "r²SCAN single points of the guest's gas or crystal, in VASP (2 atoms): 238 s on 16 vCPUs (Intel Xeon).", "PBEsol single points of the guest's gas or crystal, in VASP (2 atoms): 214 s on 16 vCPUs (AMD EPYC).", "RPBE single points of the guest's gas or crystal, in VASP (2 atoms): 328 s on 16 vCPUs (AMD EPYC)."]}